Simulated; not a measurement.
{"series": "Ti in place of the oxide's cation at the interface, for monoclinic ZrO₂ between electrodes, by the electrode", "what_changes": "the electrode", "about": "These values are gathered from the members' own records, and the series may have further members that aren't given here. A pair of members is compared in the methods that have both. The methods disagree on it if two put it in opposite orders, each by more than any stated margin, and it's otherwise too close to tell if one is within that margin. Signs are counted likewise. A percentage is null where the mean size is within the margin. Agreement between methods doesn't show that they're right.", "quantities": [{"quantity": "the formation energy at the electrode's Fermi level, with atoms from their elements, in eV", "methods_and_checks": ["Plane-wave PAW DFT, with waves that fade out about a cutoff of 510 eV and end at 561, a shifted 2×2×1 k-mesh and 0.2 eV of Gaussian smearing, extrapolated to none. The meta-GGA r²SCAN relaxed all the atoms, and so did the screened hybrid HSE06 for a defect that was put over 3.5 Å into the oxide. The other values, with the meta-GGA LAK's and the GGA PBEsol's, are single points on r²SCAN's structures. Each functional's last run had a search for lower electronic states, and a free spin unless a note says otherwise. A hybrid gives the oxide the widest gap of these, and is the least suited to the metal. Against 10 measured barriers for electrons, in stacks with stoichiometric interfaces, HSE06 was 1.34 eV off on average (42% of their size), mostly too low. That failed our check, as it did no better between like cases than predicting no change. Against 8 measured barriers for electrons, in stacks with oxidised interfaces, HSE06 was 0.80 eV off on average (25% of their size), mostly too low. That failed our check, as it did no better between like cases than predicting no change. A defect's shift of the barrier had the measured sign in 9 of 9 cases in HSE06, as a median over sites, though 7 of those medians were under 0.1 eV. No formation energy or size of a shift was checked. The members also differ in their sites' own bonding. Each stack has its own density, of 6 to 11 × 10¹³ defects per cm², and no energy is corrected to a lone defect."], "members": [{"member": "TiN(001) with 5.5 more O per nm², on the oxide's (010) face, 3.1 Å from the electrode's outer plane at interface 1, in the monoclinic ZrO₂, where Zr130 had seven O", "note": "The barrier's shift is this form's, and not the defect's in general. In r²SCAN another form is 0.09 eV higher, and at this cell's density shifts it by −0.16 eV instead of −0.05.", "HSE06": 1.27, "LAK": 1.19, "r²SCAN": 1.31, "PBEsol": 1.32}, {"member": "TiN(001), on the oxide's (010) face, 2.0 Å from the electrode's outer plane at interface 1, where Zr132 had six O and one N", "note": "In PBEsol the oxide's inner atoms hold a little charge at the Fermi level, in the tails of the electrode's states or in states of their own. The electrode has drawn O outwards, so that the oxide's outer layers are rebuilt and have O vacancies of their own. This stack's scavenging energies on an inner site of N are for the electrode's middle plane. ", "HSE06": 1.32, "LAK": 1.39, "r²SCAN": 1.37, "PBEsol": 1.29}], "agreement": {"margin": 0.05, "all methods": {"on_each_member's_sign": {"agree": 2, "disagree": 0}, "on_each_pair's_order": {"agree": 0, "disagree": 0, "too_close_to_tell": 1}}, "LAK against HSE06": {"on_each_member's_sign": {"agree": 2, "disagree": 0}, "on_each_pair's_order": {"agree": 0, "disagree": 0, "too_close_to_tell": 1}, "mean_difference": -0.005, "mean_absolute_difference_as_percent_of_the_mean_size": 5.8, "mean_absolute_difference_in_changes_between_members_as_percent_of_their_mean_size": 300.0}, "r²SCAN against HSE06": {"on_each_member's_sign": {"agree": 2, "disagree": 0}, "on_each_pair's_order": {"agree": 0, "disagree": 0, "too_close_to_tell": 1}, "mean_difference": 0.045, "mean_absolute_difference_as_percent_of_the_mean_size": 3.5, "mean_absolute_difference_in_changes_between_members_as_percent_of_their_mean_size": 20.0}, "PBEsol against HSE06": {"on_each_member's_sign": {"agree": 2, "disagree": 0}, "on_each_pair's_order": {"agree": 0, "disagree": 0, "too_close_to_tell": 1}, "mean_difference": 0.01, "mean_absolute_difference_as_percent_of_the_mean_size": 3.1, "mean_absolute_difference_in_changes_between_members_as_percent_of_their_mean_size": 160.0}}}, {"quantity": "the shift of the electron barrier at the nearer interface, scaled in proportion to 10¹⁴ defects per cm², in eV", "methods_and_checks": ["Plane-wave PAW DFT, with waves that fade out about a cutoff of 510 eV and end at 561, a shifted 2×2×1 k-mesh and 0.2 eV of Gaussian smearing, extrapolated to none. The meta-GGA r²SCAN relaxed all the atoms, and so did the screened hybrid HSE06 for a defect that was put over 3.5 Å into the oxide. The other values, with the meta-GGA LAK's and the GGA PBEsol's, are single points on r²SCAN's structures. Each functional's last run had a search for lower electronic states, and a free spin unless a note says otherwise. A hybrid gives the oxide the widest gap of these, and is the least suited to the metal. Against 10 measured barriers for electrons, in stacks with stoichiometric interfaces, HSE06 was 1.34 eV off on average (42% of their size), mostly too low. That failed our check, as it did no better between like cases than predicting no change. Against 8 measured barriers for electrons, in stacks with oxidised interfaces, HSE06 was 0.80 eV off on average (25% of their size), mostly too low. That failed our check, as it did no better between like cases than predicting no change. A defect's shift of the barrier had the measured sign in 9 of 9 cases in HSE06, as a median over sites, though 7 of those medians were under 0.1 eV. No formation energy or size of a shift was checked. The members also differ in their sites' own bonding. Each stack has its own density, of 6 to 11 × 10¹³ defects per cm², and no energy is corrected to a lone defect."], "members": [{"member": "TiN(001) with 5.5 more O per nm², on the oxide's (010) face, 3.1 Å from the electrode's outer plane at interface 1, in the monoclinic ZrO₂, where Zr130 had seven O", "note": "The barrier's shift is this form's, and not the defect's in general. In r²SCAN another form is 0.09 eV higher, and at this cell's density shifts it by −0.16 eV instead of −0.05.", "HSE06": -0.08, "LAK": -0.05, "r²SCAN": -0.05, "PBEsol": -0.04}, {"member": "TiN(001), on the oxide's (010) face, 2.0 Å from the electrode's outer plane at interface 1, where Zr132 had six O and one N", "note": "In PBEsol the oxide's inner atoms hold a little charge at the Fermi level, in the tails of the electrode's states or in states of their own. The electrode has drawn O outwards, so that the oxide's outer layers are rebuilt and have O vacancies of their own. This stack's scavenging energies on an inner site of N are for the electrode's middle plane. ", "HSE06": 0.36, "LAK": 0.31, "r²SCAN": 0.31, "PBEsol": 0.27}], "agreement": {"margin": 0.02, "all methods": {"on_each_member's_sign": {"agree": 2, "disagree": 0}, "on_each_pair's_order": {"agree": 1, "disagree": 0}}, "LAK against HSE06": {"on_each_member's_sign": {"agree": 2, "disagree": 0}, "on_each_pair's_order": {"agree": 1, "disagree": 0}, "mean_difference": -0.01, "mean_absolute_difference_as_percent_of_the_mean_size": 18.2, "mean_absolute_difference_in_changes_between_members_as_percent_of_their_mean_size": 18.2}, "r²SCAN against HSE06": {"on_each_member's_sign": {"agree": 2, "disagree": 0}, "on_each_pair's_order": {"agree": 1, "disagree": 0}, "mean_difference": -0.01, "mean_absolute_difference_as_percent_of_the_mean_size": 18.2, "mean_absolute_difference_in_changes_between_members_as_percent_of_their_mean_size": 18.2}, "PBEsol against HSE06": {"on_each_member's_sign": {"agree": 2, "disagree": 0}, "on_each_pair's_order": {"agree": 1, "disagree": 0}, "mean_difference": -0.025, "mean_absolute_difference_as_percent_of_the_mean_size": 29.5, "mean_absolute_difference_in_changes_between_members_as_percent_of_their_mean_size": 29.5}}}]}